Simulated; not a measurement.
{"formula": "Ba2CoGe2O7", "space_group": "P-42_1m", "property": "barrier to an ion's migration", "of": {"ion": "Ba", "charge": 2, "mechanism": "vacancy", "path": "the easiest"}, "method": {"name": "HSE06 in a supercell, on paths from nudged elastic bands in the learned potential PET-OMat", "program": "The DFT code, with UPET 0.3.1 and ASE 3.30 for the paths", "known_error": "In our tests on 21 barriers of charged defects in insulators, nearly all of them vacancies, HSE06 missed the measured one by 0.16 eV on average and was too low in 17, where r²SCAN missed by 0.13 eV; none of those tests was on a magnet."}, "notes": ["The barrier is the least energy, above the lowest form of one isolated vacancy, at which the hops that were found join into an endless path. The energy to make the vacancy, its binding to other defects, and zero-point motion are left out.", "The potential's own figures and the size corrections come from structures that the learned potential PET-OMat relaxed and DFT didn't. The potential was trained on PBE, and has no notion of charge.", "Each energy has its own size correction, for the strain between the defect and its periodic copies, which the potential finds in a cell of 288 atoms. By a sum over point charges, the charge's interaction with its copies makes the barrier too high by about 1.1 eV divided by the static permittivity, which wasn't calculated.", "HSE06 samples the supercell's whole zone with one special k-point.", "The search follows a limited number of forms and hops, and can miss a lower path.", "Fixed settings of the search for hops, unless a run says otherwise: BFGS relaxes the defect's forms to 0.015 eV/Å or for 150 steps, whichever comes first. Each hop is first relaxed halfway along, in up to 5 of the roomiest ways past the atoms in between. Only hops that may bear on a barrier, and a few more, get a band, by one of those ways. Another way gets one only if its middle lies below that band's top, so a lower way can be missed. A band starts with 5 to 9 images between its ends, and has springs of 1 eV/Å² and the improved tangent. FIRE moves it to 0.3 eV/Å or for 25 steps, and then, with its top image climbing and looser limits for the others, to 0.04 eV/Å or for 80 steps. A band that passes a resting place is split there. A top image that hasn't settled is then moved on its own, by BFGS. A hop is given up if its ends relax to other places, if over 0.12 eV/Å is left on its top image, or if an atom jumps over 2.2 Å between images. In a larger cell BFGS relaxes each form and saddle to 0.01 eV/Å or for 110 steps, with a saddle kept from moving along its unstable mode, or along its band if none is found. It counts as lost there if its fastest atom's distance to one of its 4 nearest neighbours changes by over 0.3 Å. Any band still running 120 minutes into the search is stopped, and so is any relaxation at 180 minutes.", "Fixed settings of the denser bands in PET-OMat: up to 12 hops that still have no saddle, and may decide the easiest path or the barrier that was asked for, get such bands from two starts, and keep the lower. Those have 7 to 35 images between their ends, whatever number the run has set, and springs of 5 eV/Å². FIRE moves them whole for up to 250 steps, and only then do their top images climb, by BFGS. They are given up 220 minutes into the search, and in this potential the search's other two limits on time are 180 minutes longer than usual.", "Fixed settings of DFT's correction of a hop: it takes up to 10 quasi-Newton steps, which start from the potential's force constants and move no atom over 0.2 Å. They end once the next is predicted to change the energy by under 0.02 eV, or 0.06 after the last that is allowed, and that change is added. A saddle whose first forces reach 0.15 eV/Å (rms) is also tested by a step off it, if any step is left. HSE06 takes its own such steps after the semilocal functional's, from that one's geometry and force constants wherever it has settled the cell.", "The remaining notes are on the crystal's structure and ground state.", "In our tests on oxides, the gap in r²SCAN with a U missed measured ones by 0.5 eV on average, and was about as often too wide as too narrow.", "r²SCAN+U can choose the wrong magnetic order, or give one to a crystal that really has none."], "caution": "Some of these results are doubtful; see the notes after them.", "values": {"barrier_eV": 0.94, "path_crosses_the_crystal": "in the ab plane", "hops_calculated_in_DFT": [{"between": "two Ba sites", "length_Å": 4.43, "saddle_above_the_lowest_form_eV": 0.94}], "neighbours_of_the_moving_ion": {"at_the_limiting_saddle": "4 O at 2.45 to 2.63 Å and 2 Co at 3.16 to 3.45 Å", "nearest_other_atom_there": "O at 3.21 Å", "nearest_O_there_had_they_not_moved": "1.97 to 2.66 Å", "nearest_O_when_it_is_on_its_lattice_site": "8 at 2.68 to 3.00 Å"}, "size_correction_in_the_barrier_eV": 0.05, "by_the_learned_potential_alone": {"barrier_eV": 0.89, "energies_along_the_limiting_hop_without_size_correction_eV": [0.0, 0.29, 0.58, 0.78, 0.84, 0.85, 0.81, 0.66, 0.5, 0.19, 0.04], "limiting_hop_bows_by_Å": 1.1}}, "structure": {"cell": {"a": 8.398, "c": 5.564}, "sites": [["Ba", "4e", 0.1653, 0.6653, 0.4923], ["Co", "2a", 0, 0, 0], ["Ge", "4e", 0.3592, 0.8592, 0.0397], ["O", "2c", 0, 0.5, 0.8411], ["O", "4e", 0.3616, 0.8616, 0.7297], ["O", "8f", 0.0795, 0.1843, 0.8123]], "relaxed_in": "r²SCAN+U (U = 2.3 eV on Co)", "starting_structure": "a measured one from the Crystallography Open Database"}, "ground_state": {"method": "r²SCAN+U", "program": "dft", "energy_above_hull_meV_per_atom": 0, "magnetic_order": "antiferromagnetic"}, "notes_on_the_results": {"notes": ["The supercell has 48 atoms and repeats every 10.1 Å, with the crystal's lattice held. The vacancy is made by removing Ba²⁺, against a uniform background charge, so no polaron goes with it. The lattice is r²SCAN+U's, and HSE06's own could give another barrier. The potential has no notion of charge, so its own energies may be those of another charge.", "For comparison, r²SCAN+U by the DFT code puts the limiting saddle 0.95 eV above the same form of the vacancy, with the same correction for the cell's size, where HSE06 has 0.94.", "The supercell's net moment is 0.0 μB with the vacancy at rest, and 0.0 at the saddle. Each was started from one pattern of spins, and other states of the spins or orbitals, which weren't searched, could shift the barrier.", "On the vacancy as r²SCAN+U had relaxed it, HSE06 found forces of 0.12 eV/Å (rms), and took 1 step, which moved atoms by up to 0.04 Å. On the saddle as r²SCAN+U had relaxed it, HSE06 found forces of 0.11 eV/Å (rms), and took 1 step, which moved atoms by up to 0.12 Å.", "Of 7 candidate hops, the potential has a finished band for 5. The search dropped 2 of the 7 beforehand, for lying over about 5 eV halfway or for sliding to another resting place. With no correction for the cell's size, it has the limiting hop's top at 0.85 eV. The lowest hops that this calculation left to the potential are one of 6.27 Å along ⟨210⟩, with its top at 1.97 eV; one of 3.93 Å along ⟨110⟩, at 2.03 eV; one of 5.56 Å along c, at 4.06 eV.", "HSE06's barrier was sought only for the easiest path. In the semilocal functional, the easiest path takes 0.95 eV, and joining hops into one network in all three directions takes 4.21 eV, by a calculation that rests partly on structures which only the potential relaxed.", "To the potential this lattice is squeezed, with a mean pressure of 2.6 GPa, which can shift its own values. PET-OMat learned the oxides and fluorides of Co with a Hubbard U. PET-OMat takes no spins as input, and learned mostly from parallel ones.", "In the supercell the potential has 0.85 eV for the saddle that limits its own easiest path, and on the same structures, with no atom moved, a second potential, MACE-MPA-0, has 0.94 eV."]}, "run_times": {"this_property": ["HSE06 single point, 6 runs (spin-polarised): from 29 s (24 atoms, 8 k-points) to 87 s (47 atoms, 1 k-point, charged cell) on 16 vCPUs (AMD EPYC), summing to 6.2 min.", "r²SCAN+U single point, 9 runs (spin-polarised): from 21 s (24 atoms, 8 k-points) to 42 s (47 atoms, 1 k-point, charged cell) on 4 vCPUs (AMD EPYC), summing to 5.3 min.", "The learned potential PET-OMat, relaxations and nudged elastic bands for a vacancy's hops, then single points of the smaller cell in MACE-MPA-0 (47 atoms, at least 5 paths, minima and saddles relaxed again with 287 atoms): 59 min on 16 vCPUs (AMD EPYC).", "The learned potential PET-OMat, finite-difference Hessian to precondition DFT's steps, 2 runs (47 atoms): 31 to 33 s each on 4 vCPUs (AMD EPYC).", "Together these used 18 vCPU-hours."]}}